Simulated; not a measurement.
{"formula": "Sr2NiGe2", "space_group": "C2/m", "property": "optical response and colour of a metal", "method": {"name": "r²SCAN", "program": "dft", "known_error": "In our tests on 21 metals, its reflectance near 633 nm missed the measured one by 4 percentage points in the median, but by 19 to 28 in copper, TiN and AuAl₂, and in an earlier test by 38 in VN."}, "notes": ["The spectrum is that of independent particles, without local fields or spin–orbit coupling. The free electrons' damping isn't calculated, but taken as 0.1 eV. The transitions between bands are smeared by 0.1 eV, and their lifetimes, which would smooth peaks and dips, are left out.", "A reflectance is a flat surface's at normal incidence, and the colour is that of its mirror reflection in daylight. They and ε are means over polarisations. The film is free-standing and has that mean ε, and the sunlight is AM1.5G. The sphere is far smaller than the wavelength, and a value for a range is a mean over photon energy.", "The lowest plasmon is taken as the first energy at which ε₁ rises through zero with an ε₂ under 2, or under 5 if that zero is sharp. The strongest peak of energy loss can lie far higher. Over 8 eV ε₁ often grazes zero, so the plasmon can be many eV wide, and another zero could have counted. Its energy hasn't been tested against measurement."], "values": {"unscreened_plasma_energy_of_free_electrons_eV": 3.14, "least_unscreened_plasma_energy_over_polarisations_eV": 1.82, "polarisation_of_plasmon_and_onset": "in the direction in which the crystal conducts best", "lowest_plasmon_eV": 12.58, "interband_onset_eV": null, "reflectance_percent": {"450 nm": 37, "550 nm": 41, "633 nm": 47, "650 nm": 46}, "permittivity_at_633_nm": {"ε1": 1.7, "ε2": 13}, "interband_ε2": {"0.5 eV": 33, "0.75 eV": 16, "1 eV": 14, "1.25 eV": 13, "1.5 eV": 11, "2 eV": 12, "3 eV": 8.8, "5 eV": 6.8}, "colour_CIELAB": {"L*": 71, "a*": 4, "b*": 6, "C*": 7}, "sunlight_absorbed_by_an_opaque_piece_percent": 53, "daylight_through_a_10_nm_film_percent": 39, "width_of_hyperbolic_range_eV": 0.0, "absorption_of_a_small_sphere_in_water_um2_per_um3": {"400 to 700 nm": 21, "700 to 1350 nm": 8.6}, "mean_interband_ε2_from_800_to_2500_nm": 15}, "structure": {"cell": {"a": 11.754, "b": 4.332, "c": 10.831, "beta": 118.74}, "sites": [["Sr", "4i", -0.0002, 0, 0.3376], ["Sr", "4i", 0.1873, 0, 0.1082], ["Ni", "4i", 0.2895, 0, 0.652], ["Ge", "4i", 0.3072, 0, 0.4349], ["Ge", "4i", 0.4984, 0, 0.1226]], "relaxed_in": "r²SCAN", "starting_structure": "a guess, made by putting other elements into a structure that a learned potential had relaxed, and scaling its cell"}, "ground_state": {"method": "r²SCAN", "program": "dft", "energy_above_hull_meV_per_atom": 93, "magnetic_order": "none"}, "notes_on_the_results": {"notes": ["The free electrons' plasma energy is 3.14 eV (4.1 along b, 3.1 nearly perpendicular to the ab plane and 1.8 at 8° from a). The plasmon is given for light polarised in the direction in which the crystal conducts best. That polarisation's ε₁ first rises through zero at 1.59 eV, but with an ε₂ of 10 that is too damped to count as a plasmon. The lowest zero that is sharp, or has little loss, is the plasmon at 12.58 eV.", "For light polarised in the direction in which the crystal conducts best, the ε₂ of the transitions between bands is already over 1 at 0.3 eV, the lowest energy that is looked at, so no onset is given. A clear window, in which it stays under 1 just above the plasmon, is looked for only where the plasmon lies under 5 eV.", "At 633 nm, by axis, ε is −2.8 + 12i along b, −1.4 + 13i at 58° from c and 9.3 + 14i at 29° from a. Depending on the polarisation, the reflectance runs from 43 to 50%, a contrast of 7 points.", "The absorption of a small sphere of it in water has no strong, clear peak between 0.5 and 5 eV, but rises to 66 μm² per μm³ by 5 eV. The sphere's plasmon needs ε₁ near −3.5 and a small ε₂.", "From 1.78 eV to 3.06 eV, ε₁ is negative for one polarisation and positive for another, and that is the widest of several such stretches. But to count as hyperbolic it has to be larger in size than ε₂ in both, and no such range is 0.05 eV wide. Within that stretch it comes nearest at 2.08 eV, where ε is −2.9 + 8.9i along b and 7.6 + 15i at 26° from a."]}, "run_times": {"this_property": ["r²SCAN single point with independent-particle optics (10 atoms, 280 k-points, 140-point k-mesh for the optics, 166 bands, k·p interpolation between the k-points): 40 s on 16 vCPUs (AMD EPYC)."]}}